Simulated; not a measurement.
{"formula": "YB6", "space_group": "Pm-3m", "property": "the elastic constants, and the bulk, shear and Young's moduli", "method": {"name": "small strains, starting from the crystal as relaxed in vdW-DF2", "program": "VASP 6.6.1", "run_in": "vdW-DF2", "as_run": ["VASP strained the relaxed crystal, in vdW-DF2."], "in_general": "The cell is strained slightly along each independent direction, its atoms are relaxed, and the elastic constants are read from the stresses, in the ground state's own method and magnetic order. The moduli are Hill's means for a dense polycrystal at 0 K. They say how a perfect crystal gives at first, and nothing of when it yields or breaks. Our DFT code, VASP or ABINIT gives the forces and stresses, and our own scripts fit the constants to them. Outside our DFT code they also relax the atoms, and they correct VASP's stress for its cutoff."}, "notes": ["VASP strained the relaxed crystal, in vdW-DF2."], "caution": "Some of these results are doubtful; see the notes after them.", "values": {"bulk_modulus_in_GPa": 165, "shear_modulus_in_GPa": 79, "Young's_modulus_in_GPa": 204}, "structure": {"cell": {"a": 4.123}, "sites": [["Y", "1a", 0, 0, 0], ["B", "6f", 0.1992, 0.5, 0.5]], "relaxed_in": "vdW-DF2", "starting_structure": "a calculated one from the Materials Project"}, "notes_on_the_results": {"notes": ["Elastic constants in GPa (atoms relaxed under strains of about 2%): C₁₁ = 432, C₁₂ = 31.6, C₄₄ = 37.2.", "A polycrystal, by Hill's mean: bulk modulus 165 GPa, shear modulus 78.9 GPa, Young's modulus 204 GPa, Poisson's ratio 0.29. The crystal is so anisotropic that the mean is only a rough guide, since Reuss's and Voigt's bounds put the shear modulus between 55.2 and 103 GPa."]}, "run_times": {"this_calculation": ["The learned potential PET-OMat, finite-difference Hessian to precondition DFT's relaxation, 2 runs (7 atoms): 5 s each on 4 vCPUs (AMD EPYC).", "VASP, vdW-DF2 relaxation in a fixed cell for the elastic constants, 2 runs (7 atoms, 17×17×17 k-mesh): 5.5 min (3 steps) and 6.7 min (4 steps) on 16 vCPUs.", "Together these used 3.3 vCPU-hours."]}}